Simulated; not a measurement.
{"formula": "ZnTiTeO6", "space_group": "P-31c", "property": "lattice thermal conductivity", "of": {"temperature_K": 300}, "method": {"name": "the phonons' Boltzmann equation with three-phonon, four-phonon and isotope scattering, and wave-like tunnelling between branches, on forces from r²SCAN", "program": "The DFT code, phono3py 4.13 and FourPhonon 1.3, with our own scripts for the force constants", "known_error": "In our test of r²SCAN near 300 K on 44 crystals that are bonded in three dimensions, it lay typically 13% above single crystals' measured values and 50% above polycrystals', and one in ten was off by a factor of 2."}, "notes": ["The crystal is taken as perfectly ordered, and any mixing of its elements on one kind of site, as in a solid solution, would usually lower the conductivity, and greatly if their masses differ widely.", "The conductivity is a mean over directions, for the perfect lattice as it is at 0 K, whether or not that survives to this temperature.", "The force constants were fitted to the forces in 78 randomly displaced supercells, with Born charges found by perturbation theory with r²SCAN.", "The strongest bonds set the cubic forces' share, which says little of a loosely held atom.", "The carriers' medians are weighted by the heat that each mode carries, and that of the free path needn't be the product of the other two. These medians follow whichever modes still carry the heat, so more scattering can raise them.", "Branches are counted from the lowest at each wavevector.", "The phonons' mesh has 405 wavevectors, and a listed mode's share of the heat is that of all its equivalent wavevectors together. The modes nearest Γ also stand for the longer waves that the mesh misses, so their shares, and those of the lowest frequencies, depend on the mesh.", "Tunnelling between branches is in the conductivity, and is left out of the shares of the heat and of the medians.", "Wavevectors q are in the reciprocal axes of the conventional cell.", "The values leave out spin–orbit coupling.", "The remaining notes are on the crystal's structure and ground state.", "The gap in r²SCAN is typically 20 to 30% too narrow, by our tests."], "structure": {"cell": {"a": 5.08, "c": 8.959}, "sites": [["Zn", "2b", 0, 0, 0], ["Ti", "2c", "1/3", "2/3", 0.25], ["Te", "2d", "2/3", "1/3", 0.25], ["O", "12i", 0.0056, 0.3578, 0.6334]], "relaxed_in": "r²SCAN", "starting_structure": "a calculated one from the Alexandria database"}, "values": {"conductivity_W_per_m_K": 3.4, "conductivity_by_axis_W_per_m_K": {"a": 3.6, "b": 3.6, "c": 2.9}, "isotopically_pure_conductivity_W_per_m_K": 3.4, "conductivity_in_100_nm_grains_W_per_m_K": 2.8, "conductivity_by_axis_within_one_100_nm_grain_W_per_m_K": {"a": 3.0, "b": 3.0, "c": 2.4}, "frequency_below_which_heat_is_carried_in_100_nm_grains_cm-1": {"50%": 86, "90%": 337}, "percent_of_heat_by_the_lowest_three_branches_in_100_nm_grains": 52, "lattice_thermal_diffusivity_mm2_per_s": 1.2, "isochoric_heat_capacity_MJ_per_m3_K": 2.74, "heat_carriers": {"median_free_path_nm": 9.7, "median_speed_km_per_s": 3.1, "median_lifetime_ps": 3.8, "percent_of_heat_capacity_that_carries_half_the_heat": 1.3}, "frequency_below_which_heat_is_carried_cm-1": {"50%": 72, "90%": 325}, "percent_of_heat_by_frequency_cm-1": {"0 to 50": 19, "50 to 100": 49, "100 to 150": 7, "150 to 200": 8, "200 to 250": 2, "250 to 300": 4, "300 to 350": 5, "350 to 400": 1, "400 to 450": 1, "over 450": 4}, "percent_of_heat_by_branch": {"1": 10, "2": 26, "3": 25, "4": 5, "5": 4, "6": 1, "7 to 54": 30}, "modes_that_carry_the_most_heat": [{"branch": 3, "at": "q = (1/9, 0, 0)", "equivalent_wavevectors": 6, "frequency_cm-1": 60, "speed_km_per_s": 7.0, "lifetime_ps": 11, "percent_of_heat": 10.2}, {"branch": 3, "at": "q = (1/9, 0, 1/5)", "equivalent_wavevectors": 12, "frequency_cm-1": 67, "speed_km_per_s": 6.0, "lifetime_ps": 5.4, "percent_of_heat": 6.2}, {"branch": 2, "at": "q = (1/9, 0, 1/5)", "equivalent_wavevectors": 12, "frequency_cm-1": 39, "speed_km_per_s": 3.5, "lifetime_ps": 14, "percent_of_heat": 5.4}, {"branch": 2, "at": "q = (1/9, 0, 0)", "equivalent_wavevectors": 6, "frequency_cm-1": 30, "speed_km_per_s": 3.4, "lifetime_ps": 20, "percent_of_heat": 4.3}, {"branch": 3, "at": "q = (0, 0, 1/5)", "equivalent_wavevectors": 2, "frequency_cm-1": 42, "speed_km_per_s": 5.4, "lifetime_ps": 23, "percent_of_heat": 4.0}, {"branch": 2, "at": "q = (1/9, 0, 2/5)", "equivalent_wavevectors": 12, "frequency_cm-1": 58, "speed_km_per_s": 3.3, "lifetime_ps": 13, "percent_of_heat": 3.5}, {"branch": 2, "at": "q = (2/9, −1/9, 1/5)", "equivalent_wavevectors": 6, "frequency_cm-1": 56, "speed_km_per_s": 3.1, "lifetime_ps": 17, "percent_of_heat": 2.1}, {"branch": 5, "at": "q = (1/9, 0, 2/5)", "equivalent_wavevectors": 12, "frequency_cm-1": 89, "speed_km_per_s": 4.1, "lifetime_ps": 3.8, "percent_of_heat": 1.6}], "heat_capacity_weighted_anharmonic_linewidth_percent_of_frequency": 2.9, "cubic_forces_at_classical_thermal_displacements_percent_of_harmonic": 13, "four_phonon_percent_of_heat_carrying_phonons_scattering": 14, "tunnelling_percent_of_conductivity": 12}, "ground_state": {"method": "r²SCAN", "program": "dft", "energy_above_hull_meV_per_atom": 44, "magnetic_order": "none"}, "notes_on_the_results": {"notes": ["The conductivity would be 17% higher without four-phonon scattering, and 1% higher in the relaxation-time approximation.", "Our own correction for the longest sound waves, which phono3py's mesh samples poorly, gives 12% of the conductivity.", "The grains' walls are taken to scatter every phonon. The conductivity in grains includes 0.42 W/(m K) of tunnelling, which was calculated again with the walls' scattering added to the modes' widths. The values by axis within one grain include tunnelling.", "Tunnelling isn't calculated again for the mean values without four-phonon scattering and with one isotope of each element, but is held at 0.42 W/(m K).", "By the fitted force constants, the lowest optical mode at Γ is 72 cm⁻¹, moving the atoms mostly perpendicular to c, with 49% of its kinetic energy on Te, 34% on O and 18% on Ti; and the lowest mode of the waves that double the cell, at A, is 47 cm⁻¹, moving the atoms mostly perpendicular to c, with 41% of its kinetic energy on Te, 29% on O, 15% on Zn and 15% on Ti. A mode can be low because its atoms are heavy, so these shares needn't show which atom is held most loosely.", "A separate calculation of its harmonic spectrum, by frozen waves, found no imaginary mode at its own wavevectors."]}, "run_times": {"this_property": ["Drawing of randomly displaced supercells: 2 s on 4 vCPUs (AMD EPYC).", "r²SCAN single point, 66 runs: from 8 s (72 atoms, 6 k-points) to 21 s (90 atoms, 2×2×2 k-mesh) on 16 vCPUs (AMD EPYC), summing to 14 min.", "r²SCAN single point, 16 runs (54 atoms): from 14 s (6 k-points) to 24 s (2×2×2 k-mesh) on 4 vCPUs (AMD EPYC), summing to 5.2 min.", "r²SCAN DFPT permittivity and Born charges with their ground state (18 atoms, 48 k-points, further k-points of its own for the field's response): 17 s on 16 vCPUs (AMD EPYC).", "phono3py and FourPhonon, phonon Boltzmann transport with three-phonon scattering and randomly sampled four-phonon processes, after a fit of force constants to given forces (18 atoms, 405 three-phonon q-points): 3.6 min on 16 vCPUs (AMD EPYC).", "Together these used 5.1 vCPU-hours."]}}